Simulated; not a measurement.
{"fragment": "O", "formula": "O", "face": "MnP-type RhSi(011)", "about": "Part of a network of reactions for the thermal atomic layer deposition of RhSi on itself. The slab was cut from the crystal at rev-vdW-DF2's lattice (a = 5.570, b = 3.107, c = 6.393 Å), and is 7.0 Å thick, with its lowest 50% of atoms held and Si outermost. In rev-vdW-DF2 it had the lowest surface energy of 38 endings of 9 low-index faces that aren't polar, each in its smallest cell, at chemical potentials midway between those of the film's equilibria with its two neighbouring solids. In rev-vdW-DF2's tests of this slab with Cl, CO and an adatom, a finer k-mesh than the energies' moved an energy of adsorption by up to 0.02 eV (1.2%), and more held layers by 0.05 eV (3.8%), where the percentages are of those energies' mean size. The film is taken to be this form of the crystal, though it may grow in another, or be amorphous.", "method": "Plane-wave PAW DFT. rev-vdW-DF2 made the structures and vibrations, from starts that learned potentials proposed, and r²SCAN+rVV10, optB88-vdW and RPBE are single points on those structures. optB88-vdW is close kin to rev-vdW-DF2, so their agreement shows little, and RPBE has no dispersion, so it binds large fragments too weakly. A star marks what is adsorbed. Each fragment is alone in its cell on a clean face, where a film that grows is crowded and rough. Energies are electronic, with no zero-point energy unless they say so. The slab is Rh48Si48, with its lowest 48 atoms held, in a cell of 1.58 nm² by 22.5 Å, with a dipole correction. Its k-mesh is 2×2 shifted for structures and 2×2 shifted for energies, which are extrapolated from a Gaussian smearing of 0.2 eV. Each energy had a search for lower electronic states. rev-vdW-DF2's also tested for a magnet, and the other methods have spin only where it found one. Free molecules and solids were relaxed in rev-vdW-DF2 too, in cells and meshes of their own, and each method has one cutoff for them and the slab. Atoms count as bonded within 1.22 times the sum of their covalent radii plus 0.1 Å, and hollows of different stacking aren't told apart. Wavenumbers are with the slab held still, so by the reduced mass the stretch of a bond to one of its atoms is too low, by up to about half where that atom is much the lighter.", "search": "The learned potential PET-MAD relaxed 32 starts, which were made by docking it at random sites. Another learned potential relaxed 48 more starts. DFT relaxed 4 of the proposed structures.", "known_errors": ["Against 9 binding energies of H, O and small molecules on Ru, Rh and Ir, derived from measurements, the mean absolute error was 0.33 eV (29% of the mean size) in rev-vdW-DF2, 0.49 (43%) in r²SCAN+rVV10, 0.33 (29%) in optB88-vdW and 0.29 (25%) in RPBE. In rev-vdW-DF2, all of them were too strong. RPBE's error is mostly that of NH₃ and two alkanes, which it binds too weakly or not at all. In rev-vdW-DF2, 7 differences between them of over 0.2 eV (0.61 on average) were 25% off, and 100% had the right sign. So rev-vdW-DF2 missed our pass mark (0.2 eV and 25%, with differences under 50% off and 85% right in sign). Trends between faces are barely tested. No measured case had a halogen, a precursor or a large ligand, or was on Mo or a compound.", "A random 75 early fragments were searched again, about three times as hard and from another seed. In rev-vdW-DF2 that found a state over 0.1 eV lower (3% of a mean formation energy) in 6 of them, by at most 0.8 eV. The larger ones among them had had about 50 to 65 starts on PET-MAD, where later ones have 112."], "formation_energy_eV": {"reaction": "H2O(g) → O* + H2(g)", "rev-vdW-DF2": 0.15, "r²SCAN+rVV10": 0.18, "optB88-vdW": 0.01, "RPBE": 0.43, "range": "0.42 eV, 218% of their mean size (0.17 eV without RPBE)", "signs": "too near zero to tell"}, "in_rev-vdW-DF2": {"bonded": "O to 1 Rh and 1 Si", "bonds_to_the_slab_Å": {"O1–Si(s)": [1.6], "O1–Rh(s)": [2.31]}, "bader_charge_e": -1.29, "work_function_eV": {"clean": 4.84, "with_it": 5.1}, "d_band_centre_of_the_bonded_atoms_when_clean_eV": -2.05, "largest_move_of_a_slab_atom_Å": 0.26, "wavenumbers_cm-1": "156 211 756", "poses_and_their_eV_above_it_on_the_structures_mesh": [["O to 1 Rh and 1 Si", 0.0], ["O to 1 Si", 0.07], ["O to 2 Rh and 1 Si", 0.29]], "structure_Å": "O1 0.00 0.00 1.24; Rh(s) 0.43 1.02 -0.78; Si(s) 0.19 -1.25 0.25"}, "run_times": ["a search for a fragment's poses with the learned potential PET-MAD (97 atoms): 87 s on 16 vCPUs (AMD EPYC).", "relaxations with a learned potential, and not DFT (97 atoms): 2 s on one shared H100.", "rev-vdW-DF2 relaxation of a slab, 5 runs (96 to 97 atoms): 34 to 394 s each on 16 vCPUs (AMD EPYC, Intel Xeon).", "rev-vdW-DF2 single point on a slab, with a search for lower electronic states, 3 runs (96 to 97 atoms): 20 to 676 s each on 16 vCPUs (AMD EPYC, Intel Xeon).", "r²SCAN+rVV10 single point on a slab, with a search for lower electronic states, 2 runs (96 to 97 atoms): 98 to 141 s each on 16 vCPUs (AMD EPYC).", "optB88-vdW single point on a slab, with a search for lower electronic states, 2 runs (96 to 97 atoms): 34 to 111 s each on 16 vCPUs (AMD EPYC, Intel Xeon).", "RPBE single point on a slab, with a search for lower electronic states, 2 runs (96 to 97 atoms): 19 to 21 s each on 16 vCPUs (AMD EPYC).", "rev-vdW-DF2 force constants of an adsorbate by finite differences in the DFT code (97 atoms): 153 s on 16 vCPUs (Intel Xeon)."]}